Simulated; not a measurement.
{"formula": "U2Cr30P19", "space_group": "P-6", "property": "a calculation that gave no result", "of": {"calculation": "a calculation of field gradients", "settings": {"element": "Cr", "spin_orbit": false}}, "method": {"name": "a calculation of field gradients, for the crystal as relaxed in r²SCAN", "program": "dft"}, "notes": ["The remaining notes are on the crystal's structure and ground state.", "r²SCAN puts the magnetic metals Cr, Fe and Co too low in energy beside many of their compounds, so one that has been made can seem unstable, most of all where that element is among its competing phases.", "A partly filled 5f shell has several states in r²SCAN, and a calculation can end in one that is up to 0.1 eV per atom above the lowest, with another gap and another ranking of the magnetic orders. In our tests, r²SCAN's volumes for metals with moments on uranium ran from 4% too small to 7% too large.", "DFT can miss strong correlation in the 5f bands of uranium, so the real states at the Fermi level may be quite different.", "r²SCAN can give a metal moments that are too large, or that the real one lacks, and can choose the wrong order.", "r²SCAN's large moments on Cr made several metals' volumes over 5% too large in our tests."], "caution": "The crystal's structure or ground state is in some doubt; see the notes after the results.", "structure": {"cell": {"a": 14.855, "c": 3.493}, "sites": [["U", "1a", 0, 0, 0], ["U", "1d", "1/3", "2/3", 0.5], ["Cr", "3j", 0.0767, 0.2688, 0], ["Cr", "3j", 0.1732, 0.4908, 0], ["Cr", "3j", 0.2716, 0.1337, 0], ["Cr", "3j", 0.4034, 0.0474, 0], ["Cr", "3j", 0.4842, 0.264, 0], ["Cr", "3k", 0.021, 0.8448, 0.5], ["Cr", "3k", 0.0603, 0.5383, 0.5], ["Cr", "3k", 0.1475, 0.7508, 0.5], ["Cr", "3k", 0.3793, 0.3119, 0.5], ["Cr", "3k", 0.5804, 0.1959, 0.5], ["P", "1e", "2/3", "1/3", 0], ["P", "3j", 0.0364, 0.7511, 0], ["P", "3j", 0.1763, 0.6533, 0], ["P", "3j", 0.4984, 0.4294, 0], ["P", "3k", 0.078, 0.3827, 0.5], ["P", "3k", 0.16, 0.0188, 0.5], ["P", "3k", 0.3942, 0.1528, 0.5]], "relaxed_in": "r²SCAN", "starting_structure": "a calculated one from the Materials Project"}, "ground_state": {"method": "r²SCAN", "program": "dft", "energy_above_hull_meV_per_atom": 39, "magnetic_order": "ferrimagnetic", "kind_of_order_is_decided_in_this_method": false}, "notes_on_the_results": {"notes": ["The electrons settled in another state when they were calculated again.", "The remaining notes are on the crystal's structure and ground state.", "The ground state's moments on uranium are the spins alone, without the orbital moments that spin–orbit coupling brings. The real moments on uranium, and their order, may be quite different, and in many such metals they vanish.", "The magnetic order is undecided, since the lowest states are too close to rank with confidence.", "In its magnetic order, a distortion strains the crystal by up to 0.2% and shifts atoms by up to 0.08 Å, which is averaged out in the structure that is given."]}, "run_times": {"this_calculation": ["r²SCAN single point with electric field gradients, 5 runs (51 atoms, spin-polarised): from 18 min (96 k-points) to 40 min (144 k-points) on 16 vCPUs (Intel Xeon), summing to 2.4 h."]}}